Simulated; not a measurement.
{"fragment": "Zr(CH3)2Cp2", "formula": "ZrC12H16", "abbreviations": {"Cp": "cyclopentadienyl, C5H5"}, "face": "D0₂₃-ZrAl₃(110)", "about": "Part of a network of reactions for the thermal atomic layer deposition of ZrAl3 on itself. The slab was cut from the crystal at rev-vdW-DF2's lattice (a = 4.007, c = 17.296 Å), and is 8.6 Å thick, with its lowest 57% of atoms held and Al outermost. In rev-vdW-DF2 it had the lowest surface energy of 26 endings of 5 low-index faces that aren't polar, each in its smallest cell, at chemical potentials midway between those of the film's equilibria with its two neighbouring solids. In rev-vdW-DF2's tests of this slab with Cl, CO and an adatom, a finer k-mesh than the energies' moved an energy of adsorption by up to 0.03 eV (1.9%), a wider cell (where the site was the same) by 0.01 eV (0.7%), and more held layers by 0.05 eV (3.6%), where the percentages are of those energies' mean size. The film is taken to be this form of the crystal, though it may grow in another, or be amorphous.", "method": "Plane-wave PAW DFT. rev-vdW-DF2 made the structures and vibrations, from starts that learned potentials proposed, and r²SCAN+rVV10, optB88-vdW and RPBE are single points on those structures. optB88-vdW is close kin to rev-vdW-DF2, so their agreement shows little, and RPBE has no dispersion, so it binds large fragments too weakly. A star marks what is adsorbed. Each fragment is alone in its cell on a clean face, where a film that grows is crowded and rough. Energies are electronic, with no zero-point energy unless they say so. The slab is Al110Zr30, with its lowest 80 atoms held, in a cell of 2.45 nm² by 27.5 Å, with a dipole correction. Its k-mesh is 2×2 shifted for structures and 2×2 shifted for energies, which are extrapolated from a Gaussian smearing of 0.2 eV. Each energy had a search for lower electronic states. rev-vdW-DF2's also tested for a magnet, and the other methods have spin only where it found one. Free molecules and solids were relaxed in rev-vdW-DF2 too, in cells and meshes of their own, and each method has one cutoff for them and the slab. Atoms count as bonded within 1.22 times the sum of their covalent radii plus 0.1 Å, and hollows of different stacking aren't told apart. Wavenumbers are with the slab held still, so by the reduced mass the stretch of a bond to one of its atoms is too low, by up to about half where that atom is much the lighter.", "search": "The learned potential PET-MAD relaxed 112 starts, which were made by bringing the free molecule down onto the face, so a form that lies behind a barrier isn't among them. It then tried 96 changes to the lowest. Another learned potential relaxed 144 more starts. DFT relaxed 4 of the proposed structures. Its metal stayed off the slab. ", "known_errors": ["Against 9 binding energies of H, O and small molecules on Ru, Rh and Ir, derived from measurements, the mean absolute error was 0.33 eV (29% of the mean size) in rev-vdW-DF2, 0.49 (43%) in r²SCAN+rVV10, 0.33 (29%) in optB88-vdW and 0.29 (25%) in RPBE. In rev-vdW-DF2, all of them were too strong. RPBE's error is mostly that of NH₃ and two alkanes, which it binds too weakly or not at all. In rev-vdW-DF2, 7 differences between them of over 0.2 eV (0.61 on average) were 25% off, and 100% had the right sign. So rev-vdW-DF2 missed our pass mark (0.2 eV and 25%, with differences under 50% off and 85% right in sign). Trends between faces are barely tested. No measured case had a halogen, a precursor or a large ligand, or was on Mo or a compound.", "In all 26 whole reactions that were checked against tabulated enthalpies (of metal halides, carbonyls and RuO₄), all four methods put the way from the gaseous precursor to the film too far uphill, by a mean 1.6 to 1.9 eV a molecule (47% to 57% of the mean size). Their spread doesn't show this error, and how it's shared among the steps is unknown.", "A random 75 early fragments were searched again, about three times as hard and from another seed. In rev-vdW-DF2 that found a state over 0.1 eV lower (3% of a mean formation energy) in 6 of them, by at most 0.8 eV. The larger ones among them had had about 50 to 65 starts on PET-MAD, where later ones have 112."], "adsorption_energy_eV": {"reaction": "Zr(CH3)2Cp2(g) → Zr(CH3)2Cp2*", "rev-vdW-DF2": -0.76, "r²SCAN+rVV10": -0.85, "optB88-vdW": -0.83, "RPBE": 0.2, "range": "1.05 eV, 159% of their mean size (0.09 eV without RPBE)", "signs": "differ, but only by RPBE's"}, "formation_energy_eV": {"reaction": "Zr(solid) + 12 CH4(g) → Zr(CH3)2Cp2* + 16 H2(g)", "rev-vdW-DF2": 10.13, "r²SCAN+rVV10": 11.28, "optB88-vdW": 9.87, "RPBE": 12.8, "range": "2.93 eV, 27% of their mean size (1.41 eV without RPBE)", "signs": "agree"}, "desorption": {"about": "Whole, by detailed balance with an ideal gas, assuming that every collision sticks with no barrier, on 15 sites a nm². It may react sooner. The adsorbate's atoms vibrate harmonically on a rigid slab, with imaginary modes and those under 50 cm⁻¹ raised to that, which understates the entropy of what is loosely bound.", "°C": [200, 300, 400], "rev-vdW-DF2_zero_point_change_on_adsorbing_eV": 0.05, "free_energy_of_adsorption_at_10_Pa_eV": {"rev-vdW-DF2": [0.68, 0.97, 1.25], "r²SCAN+rVV10": [0.58, 0.87, 1.15], "optB88-vdW": [0.6, 0.89, 1.17]}, "log10_rate_constant_per_s": {"rev-vdW-DF2": [11.0, 12.2, 13.0], "r²SCAN+rVV10": [9.9, 11.3, 12.3], "optB88-vdW": [10.1, 11.5, 12.4], "range": [1.1, 0.9, 0.7]}, "unbound_at_this_structure_or_too_weakly_bound_for_a_rate_in": ["RPBE"]}, "in_rev-vdW-DF2": {"bonded": "C to 1 Al", "bonds_to_the_slab_Å": {"C6–Al(s)": [2.12]}, "own_bonds_Å": {"Zr1–C2": 2.27, "Zr1–C6": 2.46, "Zr1–H8": 2.3, "Zr1–C10": 2.54, "Zr1–C12": 2.55, "C10–C12": 1.42, "Zr1–C14": 2.53, "C12–C14": 1.42, "Zr1–C16": 2.49, "C14–C16": 1.42, "Zr1–C18": 2.5, "C10–C18": 1.42, "C16–C18": 1.43, "Zr1–C20": 2.5, "Zr1–C22": 2.49, "C20–C22": 1.43, "Zr1–C24": 2.52, "C22–C24": 1.42, "Zr1–C26": 2.55, "C24–C26": 1.42, "Zr1–C28": 2.55, "C20–C28": 1.42, "C26–C28": 1.42}, "bader_charge_e": -0.1, "bader_charges_e": {"Zr1": 1.98, "C2": -0.43, "C6": -0.74, "C10": -0.15, "C12": -0.14, "C14": -0.12, "C16": -0.16, "C18": -0.16, "C20": -0.16, "C22": -0.16, "C24": -0.12, "C26": -0.14, "C28": -0.15}, "work_function_eV": {"clean": 4.21, "with_it": 3.41}, "largest_move_of_a_slab_atom_Å": 0.17, "wavenumbers_cm-1": "23 32 40 52 57 61 66 82 147 160 194 216 218 233 253 255 259 292 299 320 344 416 444 493 593 597 603 605 631 634 734 796 802 802 813 816 817 829 831 832 838 863 887 896 909 915 1005 1007 1008 1010 1049 1054 1056 1058 1123 1124 1128 1248 1250 1297 1335 1358 1359 1362 1363 1391 1397 1426 1426 1428 1429 2824 2914 2992 2995 3020 3073 3078 3089 3122 3126 3127 3129 3142 3147 3157 3159", "poses_and_their_eV_above_it_on_the_structures_mesh": [["C to 1 Al", 0.0], ["C to 1 Al (×2)", 0.32]], "structure_Å": "Zr1 0.00 0.00 4.20; C2 0.86 1.44 5.73; H3 0.42 2.44 5.58; H4 0.69 1.16 6.78; H5 1.95 1.51 5.59; C6 0.77 1.23 2.21; H7 1.77 1.07 2.63; H8 0.20 0.32 1.93; H9 0.18 2.06 2.62; C10 1.58 -1.72 3.20; H11 1.85 -1.65 2.14; C12 2.28 -1.12 4.28; H13 3.18 -0.51 4.20; C14 1.61 -1.46 5.48; H15 1.91 -1.15 6.49; C16 0.49 -2.25 5.15; H17 -0.21 -2.69 5.85; C18 0.47 -2.41 3.73; H19 -0.26 -2.99 3.16; C20 -2.35 -0.71 3.71; H21 -2.52 -1.62 3.14; C22 -2.23 -0.60 5.13; H23 -2.31 -1.41 5.84; C24 -2.05 0.78 5.45; H25 -1.93 1.19 6.44; C26 -2.05 1.51 4.23; H27 -1.92 2.59 4.14; C28 -2.25 0.60 3.16; H29 -2.31 0.86 2.10; Al(s) 1.11 1.60 0.16"}, "run_times": ["a search for a fragment's poses with the learned potential PET-MAD (169 atoms): 1,990 s on 16 vCPUs (AMD EPYC).", "relaxations with a learned potential, and not DFT (169 atoms): 22 s on one shared H100.", "rev-vdW-DF2 relaxation of a slab, 5 runs (140 to 169 atoms): 65 to 1,375 s each on 16 vCPUs (AMD EPYC, Intel Xeon).", "rev-vdW-DF2 single point on a slab, with a search for lower electronic states, 3 runs (140 to 169 atoms): 54 to 376 s each on 16 vCPUs (AMD EPYC).", "r²SCAN+rVV10 single point on a slab, with a search for lower electronic states, 2 runs (140 to 169 atoms): 318 to 432 s each on 16 vCPUs (Intel Xeon).", "optB88-vdW single point on a slab, with a search for lower electronic states, 2 runs (140 to 169 atoms): 87 to 95 s each on 16 vCPUs (Intel Xeon).", "RPBE single point on a slab, with a search for lower electronic states, 2 runs (140 to 169 atoms): 33 to 75 s each on 16 vCPUs (AMD EPYC, Intel Xeon).", "rev-vdW-DF2 force constants of an adsorbate by finite differences in the DFT code, 5 runs (169 atoms): 1,202 to 4,330 s each on 16 vCPUs (AMD EPYC, Intel Xeon)."]}